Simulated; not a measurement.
{"material": "amorphous HfO₂", "defect": "Mn in place of Hf", "method": "These results are calculated by density functional theory, in the hybrid HSE06 unless a key names another functional. The film is modelled by 6 periodic cells, with no surface, which were chosen from 12 for a low energy and a wide gap. First the learned potential PET-MAD-S 1.6 quenched them from the melt at about 70 K/ps, with springs to keep hot anions from pairing. r²SCAN then aged each by keeping whichever of over 100 local disturbances lowered it, and r²SCAN+rVV10 relaxed it to zero stress. Plain r²SCAN then relaxed its atoms once more. Each site is a random Hf atom of a cell. The film only relaxes about the defect, and isn't melted or annealed with it, so an impurity that was there during growth may be bonded otherwise. Our plane-wave PAW DFT code relaxed each charge at fixed volume and spin, first in r²SCAN (500 eV) from distorted starts and from the neighbouring charges' structures, and then in HSE06 (450 eV) from the best of those, and at some sites also from the bond that two holes make in the cell with nothing added, at Γ. Spin–orbit coupling and zero-point motion are left out. Charged cells have Kumagai and Oba's correction, and vertical levels that of Gake et al., both in our own code, with the film's dielectric constants from perturbation theory in r²SCAN, at Γ in one to three of its cells. A carrier that is trapped away from the defect gets a point charge of its own, even in a neutral cell. Where such a neutral has one pair and no spin, the defect's point charge is shifted by the dipole of the ions' moves. With a distant carrier the correction is rough, and can be off by more than the error stated below.", "known_error": "In our tests, mostly on vacancies, H and main-group guests in oxides and nitrides, a site's thermodynamic level in HSE06 moved by 0.05 eV in VASP at the same structures (root mean square), by 0.2 in a cell four times as large, and by 0.2 with 60% more starts, which moved a mean of six sites by 0.1. Most hardly moved, and a few by 1 eV or more. Those starts moved HSE06's vertical levels by 0.4 eV, and formation energies in both HSE06 and r²SCAN by 0.2, apart from two sites in Si₃N₄. Where we compared them, HSE06's gaps of such cells lay from about 1.5 eV under measured ones (SiO₂ and AlN) to about 1 over (Nb₂O₅), so whether a level near an edge is in a real film's gap isn't settled.", "check_against_measurements": "In HSE06, eleven vertical levels in amorphous oxides were 0.9 eV from measured absorption, photoemission and detrapping energies (root mean square), which misses our bar of 0.6, though an absorption also has the attraction that these leave out. The error in a change was 1.2 eV, against 2.1 for predicting none. HSE06's thermodynamic levels in two silicate glasses failed against redox potentials in melts: under 80% of pairs were in order, and changes were worse than predicting none. A melt compensates each charge and these cells don't, and the errors follow the defect's charge, by about 1 eV for each unit.", "definitions": "A level is the Fermi level at which two relaxed charges are equal in energy, whatever barrier lies between them. A vertical level keeps the atoms of its first charge, and has no attraction between electron and hole. Each method's edges are its own highest filled and lowest empty levels of the same cell with nothing added. They can be tail states, and they and the film's own traps can lie on the miscoordinated atoms that a fast quench leaves. U is the level at which a charge gains an electron less that at which it loses one. It is given only at sites where every carrier is on or beside the defect, and the spin on the Mn changes in both steps with no bond between anions made or broken, so its mean needn't be the difference of the mean levels. A carrier counts as spread if under about half of it lies in a sphere of 15 atoms' volume. So small a cell can't hold a shallow, hydrogen-like state. A state with no unpaired electron is spin-restricted. Each method has its own state of each charge, which is the lowest that it found before any correction, except that one with a spread carrier has to be 0.7 eV lower to count, and one with a carrier trapped elsewhere 0.5 eV. Charges that weren't tried can be lower, as the film itself can trap further carriers. A bond is any contact within 0.45 Å of the covalent radii's sum that no third atom bridges at over 80°. But two cations, or two anions, that have two N or O neighbours in common count as bonded only if they share a filled orbital near the gap. Formation energies have the Fermi level at the method's own valence edge, and exchange atoms with δ-Mn and hcp Hf. They leave out what the glass itself gained, where undoing the defect shows a gain. If the Mn held all the change, its formal valence would be the charge plus 4.", "charges_tried": ["+1", "0", "−1", "−2"], "sites": 6, "levels": [{"charges": "+1/0", "above_valence_edge_in_hse06_ev": null, "below_conduction_edge_in_hse06_ev": null, "above_valence_edge_by_site_in_hse06_ev": [null, 1.42, 0.97, 1.49, 1.56, null], "above_valence_edge_in_r2scan_ev": null, "notes_on_hse06": ["At 2 of the 6 sites there is no value, as at charge +1 two holes may do better in the bond that they make in the cell with nothing added, which the search didn't settle.", "At 1 of the 6 sites the spin changes on the atoms beside the Mn, and hardly on the Mn itself."]}, {"charges": "0/−1", "above_valence_edge_in_hse06_ev": {"mean": 1.68, "standard_deviation": 0.19, "sites": 6}, "below_conduction_edge_in_hse06_ev": {"mean": 3.93, "standard_deviation": 0.23, "sites": 6}, "above_valence_edge_by_site_in_hse06_ev": [2.04, 1.59, 1.61, 1.78, 1.54, 1.55], "above_valence_edge_in_r2scan_ev": {"mean": 1.51, "standard_deviation": 0.2, "sites": 6}}, {"charges": "−1/−2", "above_valence_edge_in_hse06_ev": {"mean": 2.83, "standard_deviation": 0.43, "sites": 6}, "below_conduction_edge_in_hse06_ev": {"mean": 2.78, "standard_deviation": 0.39, "sites": 6}, "above_valence_edge_by_site_in_hse06_ev": [3.56, 2.48, 3.05, 2.74, 2.81, 2.36], "above_valence_edge_in_r2scan_ev": {"mean": 2.42, "standard_deviation": 0.4, "sites": 6}}, {"charges": "+1/−1", "above_valence_edge_in_hse06_ev": null, "below_conduction_edge_in_hse06_ev": null, "above_valence_edge_by_site_in_hse06_ev": [null, 1.5, 1.29, 1.63, 1.55, null], "above_valence_edge_in_r2scan_ev": null, "notes_on_hse06": ["At 2 of the 6 sites there is no value, as at charge +1 two holes may do better in the bond that they make in the cell with nothing added, which the search didn't settle."]}], "vertical_levels": [{"from_charge": "+1", "to_charge": "0", "above_valence_edge_in_hse06_ev": null, "below_conduction_edge_in_hse06_ev": null, "above_valence_edge_by_site_in_hse06_ev": [null, 4.15, 2.37, 4.13, 4.15, null], "notes_on_hse06": ["At 2 of the 6 sites there is no value, as a carrier lay away from the defect, the orbital nearest the gap wasn't the defect's, the changed state wasn't found on it, a calculation failed, or a relaxed state is in doubt. Any mean leaves such sites out."]}, {"from_charge": "0", "to_charge": "+1", "above_valence_edge_in_hse06_ev": {"mean": -0.09, "sites": 1}, "below_conduction_edge_in_hse06_ev": {"mean": 5.73, "sites": 1}, "above_valence_edge_by_site_in_hse06_ev": [-0.09, null, null, null, null, null], "notes_on_hse06": ["At 1 of the 6 sites it lies within the valence band.", "At 5 of the 6 sites there is no value, as a carrier lay away from the defect, the orbital nearest the gap wasn't the defect's, the changed state wasn't found on it, a calculation failed, or a relaxed state is in doubt. Any mean leaves such sites out."]}, {"from_charge": "0", "to_charge": "−1", "above_valence_edge_in_hse06_ev": {"mean": 3.31, "standard_deviation": 0.27, "sites": 6}, "below_conduction_edge_in_hse06_ev": {"mean": 2.31, "standard_deviation": 0.3, "sites": 6}, "above_valence_edge_by_site_in_hse06_ev": [3.64, 3.1, 3.19, 3.66, 3.2, 3.07]}, {"from_charge": "−1", "to_charge": "0", "above_valence_edge_in_hse06_ev": {"mean": 0.26, "standard_deviation": 0.27, "sites": 5}, "below_conduction_edge_in_hse06_ev": {"mean": 5.36, "standard_deviation": 0.22, "sites": 5}, "above_valence_edge_by_site_in_hse06_ev": [0.63, 0.03, 0.34, -0.05, 0.34, null], "notes_on_hse06": ["At 1 of the 6 sites it lies within the valence band.", "At 1 of the 6 sites there is no value, as a carrier lay away from the defect, the orbital nearest the gap wasn't the defect's, the changed state wasn't found on it, or a calculation failed. Any mean leaves such sites out."]}, {"from_charge": "−1", "to_charge": "−2", "above_valence_edge_in_hse06_ev": {"mean": 4.6, "standard_deviation": 0.32, "sites": 6}, "below_conduction_edge_in_hse06_ev": {"mean": 1.02, "standard_deviation": 0.3, "sites": 6}, "above_valence_edge_by_site_in_hse06_ev": [5.19, 4.23, 4.58, 4.63, 4.51, 4.46]}, {"from_charge": "−2", "to_charge": "−1", "above_valence_edge_in_hse06_ev": {"mean": 1.21, "standard_deviation": 0.52, "sites": 6}, "below_conduction_edge_in_hse06_ev": {"mean": 4.4, "standard_deviation": 0.46, "sites": 6}, "above_valence_edge_by_site_in_hse06_ev": [2.0, 0.87, 1.64, 0.64, 1.21, 0.93]}], "u_by_charge_in_hse06_ev": {"−1": {"mean": 1.15, "standard_deviation": 0.3, "sites": 6}}, "states_in_hse06": [{"charge": "+1", "sites_by_where_its_carriers_lie": null, "sites_where_it_is_the_lowest_of_the_charges_tried_somewhere_in_the_gap": 4, "sites_where_the_lowest_charge_is_unknown_as_one_has_no_energy": 2, "sites_by_unpaired_electrons": null, "sites_by_element_with_most_spin": null, "sites_with_a_new_bond_between_anions": null, "spin_on_the_added_Mn_where_the_state_has_unpaired_electrons": null, "bonds_of_the_added_Mn": null, "formation_energy_in_r2scan_ev": null}, {"charge": "0", "sites_by_where_its_carriers_lie": {"on or beside the defect": 6}, "sites_where_it_is_the_lowest_of_the_charges_tried_somewhere_in_the_gap": 3, "sites_where_the_lowest_charge_is_unknown_as_one_has_no_energy": 2, "sites_by_unpaired_electrons": {"3": 6}, "sites_by_element_with_most_spin": {"Mn": 6}, "spin_on_the_added_Mn_where_the_state_has_unpaired_electrons": {"mean": 2.94, "standard_deviation": 0.08, "sites": 6}, "bonds_of_the_added_Mn": {"O": {"mean_number": 5.8, "mean_length_angstrom": 1.93}}, "formation_energy_in_r2scan_ev": {"mean": 6.22, "standard_deviation": 0.49, "sites": 6}}, {"charge": "−1", "sites_by_where_its_carriers_lie": {"on or beside the defect": 6}, "sites_where_it_is_the_lowest_of_the_charges_tried_somewhere_in_the_gap": 4, "sites_where_the_lowest_charge_is_unknown_as_one_has_no_energy": 2, "sites_by_unpaired_electrons": {"4": 6}, "sites_by_element_with_most_spin": {"Mn": 6}, "spin_on_the_added_Mn_where_the_state_has_unpaired_electrons": {"mean": 3.77, "standard_deviation": 0.03, "sites": 6}, "bonds_of_the_added_Mn": {"O": {"mean_number": 5.2, "mean_length_angstrom": 2.0}}, "formation_energy_in_r2scan_ev": {"mean": 7.72, "standard_deviation": 0.34, "sites": 6}}, {"charge": "−2", "sites_by_where_its_carriers_lie": {"on or beside the defect": 6}, "sites_where_it_is_the_lowest_of_the_charges_tried_somewhere_in_the_gap": 4, "sites_where_the_lowest_charge_is_unknown_as_one_has_no_energy": 2, "sites_by_unpaired_electrons": {"5": 6}, "sites_by_element_with_most_spin": {"Mn": 6}, "spin_on_the_added_Mn_where_the_state_has_unpaired_electrons": {"mean": 4.62, "standard_deviation": 0.03, "sites": 6}, "bonds_of_the_added_Mn": {"O": {"mean_number": 5.5, "mean_length_angstrom": 2.18}}, "formation_energy_in_r2scan_ev": {"mean": 10.15, "standard_deviation": 0.31, "sites": 6}}], "film": {"cells": 6, "atoms_in_a_cell": {"Hf": 36, "O": 72}, "atoms_of_all_its_cells_by_number_of_bonds_in_r2scan": {"Hf": {"5": 4, "6": 77, "7": 113, "8": 20, "9": 2}, "O": {"2": 9, "3": 265, "4": 152, "5": 6}}, "density_in_r2scan_rvv10_g_per_cm3": 9.64, "static_dielectric_constant_in_r2scan": 19.14, "electronic_dielectric_constant_in_r2scan": 4.52, "gap_in_hse06_ev": 5.62, "gap_in_r2scan_ev": 4.49, "cells_found_to_trap_one_hole_stably_with_nothing_added_in_hse06": "6 of 6", "level_of_that_hole_above_valence_edge_in_hse06_ev": {"mean": 1.0, "standard_deviation": 0.14, "sites": 6}, "cells_found_to_trap_one_electron_stably_with_nothing_added_in_hse06": "5 of 5", "level_of_that_electron_above_valence_edge_in_hse06_ev": {"mean": 5.04, "standard_deviation": 0.13, "sites": 5}}, "run_times": ["a batch of r²SCAN relaxations in our DFT code, 117 runs (108 atoms): 16 to 820 s each on 16 vCPUs (AMD EPYC).", "a batch of HSE06 relaxations in our DFT code, 41 runs (108 atoms): 60 to 1,612 s each on 16 vCPUs (AMD EPYC).", "a batch of HSE06 single points in our DFT code, 6 runs (108 atoms): 493 to 725 s each on 16 vCPUs (AMD EPYC).", "a further r²SCAN relaxation in our DFT code, 2 runs (108 atoms): 78 to 333 s each on 16 vCPUs (Intel Xeon).", "a further r²SCAN relaxation in our DFT code, 2 runs (108 atoms): 154 to 171 s each on 8 vCPUs (Intel Xeon).", "a further HSE06 relaxation in our DFT code, 2 runs (108 atoms): 542 to 546 s each on 8 vCPUs (Intel Xeon).", "a further HSE06 relaxation in our DFT code, 2 runs (108 atoms): 968 to 1,364 s each on 16 vCPUs (Intel Xeon).", "a further HSE06 single point in our DFT code (108 atoms): 133 s on 16 vCPUs (Intel Xeon)."]}